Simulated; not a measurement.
{"formula": "Ag2AsPSe4", "space_group": "P1", "property": "piezoelectric response", "method": {"name": "r²SCAN+rVV10, from the Berry phases and stresses of strained cells, the Born charges and the vibrations at Γ, at 0 K, with the response to a field in r²SCAN", "program": "dft", "known_error": "In our tests of r²SCAN on three crystals like wurtzite, d₃₃ was 2 to 20% from the measured one, and a soft crystal's coefficients, or those whose electrons' and atoms' parts largely cancel, can be much further off."}, "notes": ["The coefficients are the independent ones of one domain, in Voigt's notation, with x along a and y in the plane of a and b. e is for a held strain, and d for a free crystal. Both change sign in the inverted crystal.", "The remaining notes are on the crystal's structure and ground state.", "r²SCAN+rVV10 puts Cu's and Ag's filled d levels too high, so such a compound's gap is typically 0.6 to 1.1 eV too narrow, and can close."], "caution": "Some of these results are doubtful; see the notes after them.", "structure": {"cell": {"a": 5.795, "b": 5.79, "c": 6.183, "alpha": 90.95, "beta": 91.35, "gamma": 99.41}, "sites": [["Ag", "1a", 0, 0, 0], ["Ag", "1a", -0.0169, 1.0108, 0.4965], ["As", "1a", 0.3582, 0.618, 0.8109], ["P", "1a", 0.5884, 0.3524, 0.3123], ["Se", "1a", 0.2408, 0.4038, 0.1378], ["Se", "1a", 0.3958, 0.2453, 0.6279], ["Se", "1a", 0.6195, 0.9776, 0.2375], ["Se", "1a", 0.9596, 0.6384, 0.7433]], "relaxed_in": "r²SCAN+rVV10", "starting_structure": "a calculated one from the Alexandria database"}, "values": {"largest_longitudinal_e_C_per_m2": 0.27, "largest_longitudinal_d_pC_per_N": null, "largest_shear_d_pC_per_N": null, "size_of_hydrostatic_d_pC_per_N": 9.4, "largest_longitudinal_g_mV_m_per_N": null, "largest_thickness_coupling_k2_percent": 2.5, "largest_shear_thickness_coupling_k2_percent": 3.2, "largest_clamped_film_e31f_C_per_m2": 0.21, "largest_harvesting_figure_GPa": 0.58, "e_C_per_m2": {"e11": -0.23, "e12": -0.04, "e13": -0.07, "e14": 0.01, "e15": 0.01, "e16": 0.01, "e21": -0.11, "e22": -0.25, "e23": -0.16, "e24": 0.01, "e25": -0.02, "e26": 0.05, "e31": -0.04, "e32": -0.04, "e33": -0.14, "e34": -0.08, "e35": -0.07, "e36": 0.01}, "d_pC_per_N": null}, "ground_state": {"method": "r²SCAN+rVV10", "program": "dft", "energy_above_hull_meV_per_atom": 87, "magnetic_order": "none"}, "notes_on_the_results": {"notes": ["Elastic constants, with the atoms free and no field: C₁₁ = 35.0, C₁₂ = 23.9, C₁₃ = 17.4, C₂₂ = 30.6, C₂₃ = 16.4, C₃₃ = 45.1, C₄₄ = 16.2, C₅₅ = 18.4 and C₆₆ = 8.2 GPa, among others.", "The longitudinal e is largest in size along (x, y, z) = (0.21, 0.58, 0.79), at −0.27 C/m². Of that, +0.10 comes from the electrons with the atoms held, and −0.37 from the atoms' shifts.", "A plate's most nearly longitudinal thickness vibration has a coupling k² of up to 2.5%, with the plate's normal along (x, y, z) = (0.13, 0.96, −0.23). Along it, the static permittivity with the cell held is 9.0, and the stiffness against stretching is 26 GPa. A shear thickness vibration's k² is up to 3.2%, with the normal along (x, y, z) = (−0.28, −0.28, 0.92). Its motion is along (x, y, z) = (0.63, 0.75, 0.18), with an e of 0.11 C/m² in size and a stiffness at zero field of 4.3 GPa. The static permittivity along that normal is 9.6.", "In a film that its substrate holds in the plane, the transverse coefficient e₃₁,f, which is the charge on its faces for a stretch in the plane, is up to 0.21 C/m² in size, with the film's normal along (x, y, z) = (0.42, 0.82, 0.38). With that normal, e₃₁,f is −0.21 C/m² for a stretch along (x, y, z) = (0.54, −0.56, 0.63), against −0.05 for one across that. Of the −0.21, +0.13 comes from the electrons with the atoms held, and −0.34 from the atoms' shifts, to which the vibration at 77 cm⁻¹ (45% Ag and 39% Se, by kinetic energy) gives −0.24. The harvesting figure e₃₁,f²/ε is up to 0.58 GPa, with the normal along (x, y, z) = (0.45, 0.81, 0.36), where the film's relative permittivity is 8.4.", "The strain coefficients d are too unsure to count one by one, since together they would change by more than a quarter with C₁₁, C₂₂, … C₆₆ each 1 GPa stiffer and the vibrations stiffer by their likely error. Most of that change comes from the elastic constants. So stiffened, the largest longitudinal d would be 11.2 pC/N, a plate's largest voltage coefficient g would be 135 mV m/N and the largest shear coefficient would be 21.4 pC/N. The hydrostatic coefficient, which is the polarisation that an equal pressure on all sides gives, is less sensitive, and is 9.4 pC/N in size.", "Those oversensitive figures came out as follows: the largest longitudinal d 16.2 pC/N, a plate's largest g 205.7 mV m/N and the largest shear coefficient 32.2 pC/N."]}, "run_times": {"this_property": ["r²SCAN+rVV10 finite-difference Γ-point phonons with their ground state (8 atoms, 90 k-points): 5.5 min on 16 vCPUs (Intel Xeon).", "r²SCAN DFPT permittivity and Born charges with their ground state (8 atoms, 90 k-points, further k-points of its own for the field's response): 62 s on 16 vCPUs (Intel Xeon).", "r²SCAN+rVV10 single point with Berry-phase polarisation, 13 runs (8 atoms, 6×6×6 k-mesh): 14 to 37 s each on 16 vCPUs, summing to 5.5 min.", "Together these used 3.2 vCPU-hours."]}}